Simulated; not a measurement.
{"step": "HfNF3* → HfNF2* + F*", "face": "HfN(100)", "about": "Part of a network of reactions for the thermal atomic layer deposition of HfN on itself. The slab was cut from the crystal at rev-vdW-DF2's lattice (a = 4.529 Å), and is 6.9 Å thick, with its lowest 50% of atoms held and Hf and N outermost. In rev-vdW-DF2 it had the lowest surface energy of 6 endings with the film's own formula, of 6 low-index faces that aren't polar, each in its smallest cell. In rev-vdW-DF2's tests of this slab with Cl, CO and an adatom, a finer k-mesh than the energies' moved an energy of adsorption by up to 0.02 eV (1.1%), a wider cell (where the site was the same) by 0.01 eV (0.6%), and more held layers by 0.07 eV (3.0%), where the percentages are of those energies' mean size. Its low work function can bring the program's warning of density in the vacuum, but 7.5 Å more vacuum moved the energies of NH₃, NH₂ and Br by at most 0.001 eV (0.1% of their binding). Vibrations are taken on a rigid slab, so by the reduced mass the stretch of a bond to one of its N, other than H's, can be a quarter or more too low.", "method": "Plane-wave PAW DFT in our DFT code. rev-vdW-DF2 made the structures and vibrations, from starts that learned potentials proposed, and r²SCAN+rVV10, optB88-vdW and RPBE are single points on those structures. optB88-vdW is close kin to rev-vdW-DF2, so their agreement shows little, and RPBE has no dispersion, so it binds large fragments too weakly. A star marks what is adsorbed. Each fragment is alone in its cell on a clean face, where a film that grows is crowded and rough. Energies are electronic, with no zero-point energy unless they say so. The slab is Hf40N40, with its lowest 40 atoms held, in a cell of 1.03 nm² by 25 Å, with a dipole correction. Its k-mesh is 2×2 shifted for structures and 3×3 for energies, which are extrapolated from a Gaussian smearing of 0.2 eV. Each energy had a search for lower electronic states. rev-vdW-DF2's also tested for a magnet, and the other methods have spin only where it found one. Wavenumbers are with the slab held still, so by the reduced mass the stretch of a bond to one of its atoms is too low, by up to about half where that atom is much the lighter. Reactants and products are each at their lowest found, and apart, from runs that aren't among those timed here. Atoms count as bonded within 1.22 times the sum of their covalent radii plus 0.1 Å, and hollows of different stacking aren't told apart.", "search": "The learned potential PET-MAD began 18 scans and 40 guesses with the bonds half made, and refined the lowest, which it also tried at 24 other places. Another learned potential climbed from 32 copies of the lowest tops. DFT tried 1 of the lowest paths, and a lower one may exist. Moves between sites and conformers are taken to be faster than the step. One calculator jumped between all these structures, which is the likely cause of any warning on its trajectory's energy.", "known_errors": ["Against 15 barriers of small molecules on Ru, Rh, Ir and NiAl, derived from measurements (three are those of functionals that match molecular beams, one of them RPBE), the mean absolute error was 0.41 eV (46% of the mean size) in rev-vdW-DF2, 0.50 (55%) in r²SCAN+rVV10, 0.35 (39%) in optB88-vdW and 0.16 (18%) in RPBE. On average rev-vdW-DF2 put the 7 from the gas 0.56 eV (77%) too low, the 5 splittings on the surface 0.29 eV (31%) too low and the 3 recombinations 0.28 eV (22%) too high. In rev-vdW-DF2, 29 differences between them of over 0.2 eV (0.87 on average) were 58% off, and 86% had the right sign. So rev-vdW-DF2 missed our pass mark (0.2 eV and 25%, with differences under 50% off and 85% right in sign). RPBE met it. Trends between faces are barely tested. No measured case had a halogen, a precursor or a large ligand, or was on Mo or a silicide.", "In all 26 whole reactions that were checked against tabulated enthalpies (of metal halides, carbonyls and RuO₄), all four methods put the way from the gaseous precursor to the film too far uphill, by a mean 1.6 to 1.9 eV a molecule (47% to 57% of the mean size). Their spread doesn't show this error, and how it's shared among the steps is unknown.", "A random 162 steps were searched again on PET-MAD alone, about three times as hard and from another seed. In rev-vdW-DF2 its top was over 0.1 eV lower (about 14% of a typical barrier) in 24, and that much higher in 11. Only 10 of the lower ones were converged saddles that lead to the products, and those were at most 0.5 eV lower.", "As a test of the program alone, VASP made r²SCAN+rVV10 single points on the same structures for 1099 steps of smaller fragments without spin. Its barriers differed from our DFT code's by a mean 0.004 eV (0.6% of their mean size), and by at most 0.03."], "outcome": "The top is a saddle that was converged on DFT's forces, with a negative curvature along its mode. DFT relaxations from its two sides gave the structures before and after it. Those could stop at 0.05 eV/Å, so either may be a shelf and no true minimum.", "top_above_the_reactants_eV": {"rev-vdW-DF2": 1.23, "r²SCAN+rVV10": 1.36, "optB88-vdW": 1.24, "RPBE": 1.23, "range": "0.13 eV, 10% of their mean size (0.13 eV without RPBE)"}, "reaction_energy_eV": {"rev-vdW-DF2": 0.61, "r²SCAN+rVV10": 0.71, "optB88-vdW": 0.6, "RPBE": 0.46, "range": "0.25 eV, 42% of their mean size (0.11 eV without RPBE)", "signs": "agree"}, "rates": {"about": "By transition-state theory, at kT/h over the highest in free energy of the top and the two sides, with no tunnelling, diffusion or count of equivalent paths. Where two fragments meet, a constant is per site, and is to be multiplied by both coverages. The adsorbate's atoms vibrate harmonically on a rigid slab, with imaginary modes and those under 50 cm⁻¹ raised to that, which understates the entropy of what is loosely bound.", "°C": [200, 300, 400], "forward": {"rev-vdW-DF2_zero_point_change_to_the_top_eV": -0.02, "rev-vdW-DF2_prefactor_over_the_top_at_300_°C_per_s": "6.8e+12", "log10_rate_constant_per_s": {"rev-vdW-DF2": [-0.1, 2.2, 3.8], "r²SCAN+rVV10": [-1.5, 1.0, 2.8], "optB88-vdW": [-0.2, 2.1, 3.7], "RPBE": [0.0, 2.2, 3.8], "range": [1.5, 1.2, 1.0], "range_without_RPBE": [1.4, 1.2, 1.0]}}, "backward": {"rev-vdW-DF2_zero_point_change_to_the_top_eV": -0.01, "rev-vdW-DF2_prefactor_over_the_top_at_300_°C_per_s": "2.4e+12", "log10_rate_constant_per_s": {"rev-vdW-DF2": [5.8, 6.9, 7.8], "r²SCAN+rVV10": [5.5, 6.7, 7.6], "optB88-vdW": [5.7, 6.9, 7.7], "RPBE": [4.3, 5.7, 6.7], "range": [1.5, 1.2, 1.1], "range_without_RPBE": [0.3, 0.2, 0.2]}}}, "in_rev-vdW-DF2": {"apart": {"HfNF3*": "Hf to 4 Hf and 1 N; F to 1 Hf (×3); N to 1 Hf", "HfNF2*": "Hf to 4 Hf and 1 N; F to 1 Hf (×2); N to 1 Hf", "F*": "F to 1 Hf"}, "along_the_path": {"before": {"eV_against_the_top_on_the_structures_mesh": -1.21, "parting_Hf1–F2_Å": 2.26, "bonded": "Hf to 4 Hf and 1 N; F to 1 Hf (×3); N to 1 Hf"}, "top": {"eV_against_the_top_on_the_structures_mesh": 0.0, "parting_Hf1–F2_Å": 3.72, "bonded": "Hf to 4 Hf and 1 N; F to 2 Hf; F to 1 Hf (×2); N to 1 Hf"}, "after": {"eV_against_the_top_on_the_structures_mesh": -0.46, "parting_Hf1–F2_Å": 5.07, "bonded": "Hf to 4 Hf and 1 N; F to 1 Hf (×3); N to 1 Hf"}}, "at_the_top": {"bonds_to_the_slab_Å": {"Hf1–N(s)": [2.08], "Hf1–Hf(s)": [3.0, 3.23, 3.24, 3.41], "F2–Hf(s)": [2.25, 2.33], "F3–Hf(s)": [2.22], "F4–Hf(s)": [2.24], "N5–Hf(s)": [2.02]}, "own_bonds_Å": {"Hf1–F3": 2.09, "Hf1–F4": 2.09, "Hf1–N5": 1.86}, "bader_charge_e": -1.65, "bader_charges_e": {"Hf1": 2.09, "F2": -0.8, "F3": -0.78, "F4": -0.79, "N5": -1.39}, "work_function_eV": {"clean": 2.87, "with_it": 3.31}, "d_band_centre_of_the_bonded_atoms_when_clean_eV": 1.44, "largest_move_of_a_slab_atom_Å": 0.32, "wavenumbers_cm-1": "78i 89 98 137 162 175 241 258 277 285 332 416 419 584 783", "structure_Å": "Hf1 0.00 0.00 2.18; F2 -0.63 -3.64 1.71; F3 1.70 -1.22 2.14; F4 -2.01 0.59 2.18; N5 0.82 1.67 2.13; Hf(s) 0.95 2.00 0.15; Hf(s) 2.00 -1.20 -0.06; Hf(s) -2.21 0.86 -0.03; Hf(s) -1.15 -2.32 -0.04; N(s) -0.11 -0.18 0.11; Hf(s) -0.13 -5.13 -0.02"}}, "run_times": ["a search for a fragment's poses with the learned potential PET-MAD (85 atoms): 368 s on 16 vCPUs (Intel Xeon).", "a search for a step's saddles with the learned potential PET-MAD (85 atoms): 614 s on 16 vCPUs (AMD EPYC).", "rev-vdW-DF2 search for a saddle and its ends in our DFT code, with the learned potential PET-MAD choosing the steps (85 atoms): 960 s on 16 vCPUs (AMD EPYC).", "rev-vdW-DF2 relaxation of a slab in our DFT code (80 atoms): 41 s on 16 vCPUs (AMD EPYC).", "rev-vdW-DF2 single point on a slab in our DFT code, with a search for lower electronic states, 3 runs (80 to 85 atoms): 50 to 641 s each on 16 vCPUs (AMD EPYC, Intel Xeon).", "r²SCAN+rVV10 single point on a slab in our DFT code, with a search for lower electronic states, 2 runs (80 to 85 atoms): 185 to 495 s each on 16 vCPUs (AMD EPYC, Intel Xeon).", "optB88-vdW single point on a slab in our DFT code, with a search for lower electronic states, 2 runs (80 to 85 atoms): 68 to 111 s each on 16 vCPUs (AMD EPYC).", "RPBE single point on a slab in our DFT code, with a search for lower electronic states, 2 runs (80 to 85 atoms): 60 to 100 s each on 16 vCPUs (AMD EPYC).", "searches for saddles and their ends with a learned potential, and not DFT (85 atoms): 12 s on one shared H100.", "rev-vdW-DF2 force constants of an adsorbate by finite differences in our DFT code (85 atoms): 445 s on 16 vCPUs (AMD EPYC)."]}